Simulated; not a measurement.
{"formula": "MgMnCo", "space_group": "P4mm", "property": "relaxed structure and formation energy", "method": {"name": "r²SCAN", "program": "dft", "known_error": "On magnetic metals in our tests, it missed measured formation enthalpies by 0.08 eV per atom and volumes by 2% on average. Its competing phases and elements may have used any of our builds. Put on one zero, their energies agreed within 0.13 meV per atom in nine of ten, but about one magnetic run in fifty ended in another state."}, "notes": ["A learned potential took the relaxation's first steps, and DFT finished it. No distortion of lower symmetry was looked for, except any that an order of spins or orbitals brings, so the crystal may be unstable against one.", "The hull is built from a list of measured and predicted phases of these elements, in the same method. Most of those were relaxed by a learned potential and then loosely by DFT, which in a few left the potential's cell as it was.", "In our tests the cohesive energies of 22 transition metals missed by 0.4 eV per atom on average, and a compound carries its elements' errors in proportion.", "The states at the Fermi level are averaged over about 0.1 eV.", "A label such as Mg1 counts that element's sites, in the structure's order.", "The formation energy is relative to hcp Mg, antiferromagnetic δ-Mn (lower in r²SCAN than its usual form) and ferromagnetic fcc Co (lower in r²SCAN than its usual form).", "Our list of phases has no other structure of this formula, so none was compared.", "r²SCAN puts the magnetic metals Cr, Fe and Co too low in energy beside many of their compounds, so one that has been made can seem unstable, most of all where that element is among its competing phases. In our tests, the formation energies of CoSb, Co₂P, Zr₂Co, HfCo₂, FeGe, FeSi and Cr₃Si lay about 0.1 to 0.2 eV per atom above measured ones, but those of Pt's alloys with Cr or Fe (CrPt₃, FePt, FePt₃ and Fe₃Pt) lay about as far below.", "r²SCAN can give a metal moments that are too large, or that the real one lacks, and can choose the wrong order.", "r²SCAN's large moments on Mn made several metals' volumes over 5% too large in our tests."], "caution": "Some of these results are doubtful; see the notes after them.", "values": {"formation_energy_eV_per_atom": -0.006, "energy_above_hull_meV_per_atom": 120, "cohesive_energy_eV_per_atom": 3.23, "band_gap_eV": 0.0, "states_at_fermi_level_per_eV_per_atom": 0.53, "unenhanced_sommerfeld_coefficient_mJ_per_K2_per_mol_of_atoms": 1.25, "density_g_per_cm3": 5.22, "volume_Å3_per_atom": 14.64, "magnetic_order": "antiferromagnetic", "kind_of_order_is_decided_in_this_method": false, "net_moment_μB_per_formula_unit": 0.0, "dimensions_of_bonding": 3, "is_polar": true, "nearest_neighbours_Å": {"Mn–Co": 2.46, "Mg–Co": 2.62, "Mg–Mn": 2.82}, "neighbours": {"Mg1": "4 Co at 2.62 Å, 1 Mn at 2.82 Å and 8 Mg (4 at 2.99 and 4 at 3.16 Å)", "Mg2": "4 Mn at 2.87 Å, 8 Mg (4 at 2.99 and 4 at 3.16 Å) and 1 Co at 3.19 Å", "Mn1": "4 Co at 2.46 Å, 5 Mn (1 at 2.72 and 4 at 2.99 Å) and 4 Mg at 2.87 Å", "Mn2": "8 Co (4 at 2.47 and 4 at 2.57 Å), 5 Mn (1 at 2.72 and 4 at 2.99 Å) and 1 Mg at 2.82 Å", "Co1": "8 Mn (4 at 2.46 and 4 at 2.57 Å), 5 Co (1 at 2.74 and 4 at 2.99 Å) and 1 Mg at 3.19 Å", "Co2": "4 Mn at 2.47 Å, 4 Mg at 2.62 Å and 1 Co at 2.74 Å"}, "lowest_mixture_of_other_formulas": [{"formula": "MnCo2", "space_group": "Cmmm", "share_of_atoms": 0.333, "formation_energy_eV_per_atom": -0.151, "structure_is_from": "our own calculations"}, {"formula": "Mn2Co", "space_group": "I4/mmm", "share_of_atoms": 0.333, "formation_energy_eV_per_atom": -0.227, "structure_is_from": "our own calculations"}, {"formula": "Mg", "share_of_atoms": 0.333}], "energy_above_that_mixture_meV_per_atom": 120}, "structure": {"cell": {"a": 2.992, "c": 9.814}, "sites": [["Mg", "1a", 0, 0, 0], ["Mg", "1b", 0.5, 0.5, 0.2385], ["Mn", "1a", 0, 0, 0.4356], ["Mn", "1a", 0, 0, 0.7123], ["Co", "1b", 0.5, 0.5, 0.5635], ["Co", "1b", 0.5, 0.5, 0.8429]], "relaxed_in": "r²SCAN", "before_relaxation": {"source": "a calculated one from the Alexandria database", "space_group": "P4mm", "cell": {"a": 2.937, "c": 10.218}, "sites": [["Mg", "1a", 0, 0, 0], ["Mg", "1b", 0.5, 0.5, 0.2444], ["Mn", "1a", 0, 0, 0.4413], ["Mn", "1a", 0, 0, 0.7149], ["Co", "1b", 0.5, 0.5, 0.5708], ["Co", "1b", 0.5, 0.5, 0.8341]]}}, "notes_on_the_results": {"notes": ["The magnetic order is undecided, since the lowest states are too close to rank with confidence."]}, "run_times": {"relaxation_and_ground_state": ["The learned potential PET-OMat, first guess at the structure, which DFT may not use (6 atoms): 10 s on 4 vCPUs (AMD EPYC).", "r²SCAN single point, 37 runs (spin-polarised): from 12 s (6 atoms, 128 k-points) to 56 s (12 atoms, 196 k-points, light settings) on 4 vCPUs, summing to 17 min.", "r²SCAN single point, 10 runs (12 atoms, spin-polarised): from 10 s (200 k-points, light settings) to 25 s (576 k-points) on 16 vCPUs (AMD EPYC), summing to 2.3 min.", "r²SCAN relaxation, 6 runs (spin-polarised): from 11 s (6 atoms, 486 k-points, 6 steps) to 48 s (12 atoms, 224 k-points, 7 steps) on 16 vCPUs (AMD EPYC), summing to 2.3 min.", "r²SCAN single point with band energies (12 atoms, 576 k-points, bands at 147 k-points, spin-polarised): 31 s on 16 vCPUs (AMD EPYC).", "Together these used 2.5 vCPU-hours."]}}